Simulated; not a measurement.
{"formula": "YRhBi", "space_group": "F-43m", "property": "orbital make-up of the electronic states", "method": {"name": "r²SCAN, with Löwdin's projections of the states", "program": "our DFT code", "known_error": "In our tests on 61 crystals, our DFT code and VASP agreed within 0.05 eV on a centre and 1 point on a share nine times in ten, but another choice of orbitals often changes a share by 10 to 60% of itself, and typically moves a centre by 0.1 eV, or by 0.3 for an early metal's d and 0.7 for a metal's p."}, "notes": ["Our DFT code projects the states on free atoms' orbitals, made orthogonal by Löwdin's method, and our own script averages over energy, so counts and shares are approximate.", "A shell's centre is the mean energy of the middle 80% of its filled states, over all its element's atoms, and its marks are the means around their 10% and 90% points. Its count includes its share of the bonds, so a formally empty shell has one too.", "Energies are from the Fermi level, and states are counted down to −12 eV, or −17 for Y 4d, Bi 6s and Bi 6p. A shell may have gaps between its marks, so its centre is a mean and needn't be a level. Weight in a distant band can pull a mark far out, and the centre too.", "Densities of states are of both spins, and are converged to about 5%, except beside narrow peaks and in dips. Those at the Fermi level are averaged over about 0.1 eV, so beside a steep edge they take in its tail.", "The rest of the states lies in shells that aren't named, such as most elements' outer s, or in no orbital, as between the atoms. Most metals' empty p shells aren't projected on, so their neighbours' counts and shares take in part of that weight.", "The d shell of Y is wide enough to take in part of the neighbours' states, so its weight in the filled states and at the Fermi level can be too high.", "These states are calculated without spin–orbit coupling, which would split Bi 6p."], "caution": "The crystal's structure or ground state is in some doubt; see the notes after the results.", "values": {"filled_shells": {"Y 4d": {"electrons_per_atom": 1.9, "centre_eV": -2.0, "lower_mark_eV": null, "upper_mark_eV": -0.2}, "Rh 4d": {"electrons_per_atom": 8.5, "centre_eV": -1.9, "lower_mark_eV": -3.3, "upper_mark_eV": -0.7}, "Bi 6s": {"electrons_per_atom": 1.6, "centre_eV": -10.93, "lower_mark_eV": -11.2, "upper_mark_eV": -8.6}, "Bi 6p": {"electrons_per_atom": 3.5, "centre_eV": -2.66, "lower_mark_eV": -4.1, "upper_mark_eV": -0.3}}, "states_at_the_fermi_level_per_eV_per_atom": 0.95, "mean_states_per_eV_per_atom_in_ranges_from_the_fermi_level": {"−1.5 to 0 eV": 0.93, "−0.3 to 0 eV": 1.16, "0 to 0.3 eV": 0.75, "0 to 1.5 eV": 0.22}, "shares_at_the_fermi_level_percent": {"Rh 4d": 34, "Y 4d": 32, "Bi 6p": 28, "Bi 6s": 1, "the rest": 6}, "states_at_the_fermi_level_per_eV_per_atom_of_its_element": {"Y 4d": 0.91, "Rh 4d": 0.97, "Bi 6s": 0.016, "Bi 6p": 0.78}}, "structure": {"cell": {"a": 6.631}, "sites": [["Y", "4a", 0, 0, 0], ["Rh", "4c", 0.25, 0.25, 0.25], ["Bi", "4b", 0.5, 0.5, 0.5]], "relaxed_in": "r²SCAN", "starting_structure": "a calculated one from the Open Quantum Materials Database"}, "ground_state": {"method": "r²SCAN", "program": "our DFT code", "energy_above_hull_meV_per_atom": 9, "magnetic_order": "none"}, "notes_on_the_results": {"notes": ["Part of Y 4d lies far down, among the s bands, which pull its lower mark down to −6.5 eV, so that isn't given as a value.", "Within 1.5 eV of the Fermi level the density of states, per eV and atom and averaged over about 0.1 eV, is highest (2.06) at the lower end of that range. Unaveraged, it is under 0.002, as in a gap or a very light band, from about +1.03 to +1.48 eV.", "The remaining notes are on the crystal's structure and ground state.", "The crystal lies 9 meV per atom above another structure of this formula, one from our own calculations in space group F-43m too but with its atoms arranged differently."]}, "run_times": {"this_property": ["Our DFT code, r²SCAN single point with density of states (3 atoms, 9×9×9 k-mesh, 17×17×17 k-mesh for the density of states): 19 s on 4 vCPUs (Intel Xeon)."]}}